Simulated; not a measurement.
{"title": "ClF₃ breaking its Cl–F bond, on bare Ni(111)", "sort": "an etchant's dissociation", "process": "chemical etching, by neutral molecules or atoms in a vacuum, with no ions, light or solvent", "equation": "the surface + ClF₃(g) → Cl (on 3 Ni) + 3 F (each on 3 Ni)", "notation": "A star marks an atom that is bound to the rest of the solid, a dot a dangling bond, and (g) one molecule or atom in the gas.", "surface": "bare Ni(111).", "molecules": ["ClF₃, chlorine trifluoride"], "series": [{"series": "A molecule breaks one of its bonds on a bare surface (the surface: bare Ni(111))", "what_changes": "the etchant", "here": "ClF₃"}, {"series": "A molecule breaks one of its bonds on a bare surface (the etchant: ClF₃)", "what_changes": "the surface and its site", "here": "bare Ni(111)"}], "method": {"slab": "The slab was cut from the bulk crystal, with 4 atomic layers. The lowest 2 are held at the bulk's places. For this record DFT relaxed all but the 32 held atoms of the slab's 64 (Ni₆₄), in a periodic cell of 9.80 by 9.80 Å at 120° (0.83 nm²) that is 22.5 Å high.", "dft": "Plane-wave PAW DFT, with a cutoff of 570 eV (around which the plane waves fade out), a 3×3 mesh of k-points shifted from Γ by 0.5 and 0.5 of a step, Gaussian smearing of 0.2 eV and a dipole correction. Each gas is one molecule in a box, at the same cutoff. Structures were converged on r²SCAN+rVV10's own forces, to 0.03 eV/Å unless a doubt says otherwise, by our optimiser, in which a learned potential only chooses the next point. Each energy is then a single point with a search for lower electronic states, magnetic ones included. That search keeps the metal's magnetic order.", "search": "Paths were searched with the potential PET-MAD (PET-MAD-S 1.6, learned from r²SCAN without spin), with D3(BJ) added. From 4 choices of reacting atoms it relaxed 80 poses with the bonds half made, tried to climb from 0 of them to saddles, and drove the bonds from 10 other starts, and found 10 paths, repeats included. The choices were of these sorts: with only F drawn to Ni; with F drawn to Ni and Cl to Ni. One of the lowest paths was then tried in DFT. A lower path, or another reaction altogether, may exist. Any barrier between the gas and the path's start wasn't searched for in DFT. Beside those counts, a second search from 25 new starts, with another learned potential, offered DFT no further path. The lowest product was sought from poses of the whole gas, and then by 1056 relaxations in another learned potential, with the fragments set down at random sites or as in like cases' products. DFT relaxed 3 of the forms that those searches gave. The times that are listed leave out those searches' runs on the potentials.", "zero_point_terms": "They are harmonic, from the vibrations of 6 atoms at and around the reacting bonds, with all the others held.", "warnings": "The optimiser's points go through the program's interface for dynamics, which can warn of a trajectory's energy whenever the search jumps to an unrelated structure. A real change of electronic state at a given structure shows against its single point, and is then listed as a doubt."}, "known_errors": ["This sort of step hasn't been checked against measurements. Where 17 saddles from the same search were set against experiments, mostly for small molecules on silicon and metals, r²SCAN+rVV10's energy from the gas was off by 0.38 eV on average (70% of their mean size), and too low in 16. In a related check of 14 measured bonds of H, O, Cl and I atoms to metals, r²SCAN+rVV10 overbound by a mean 12% (28% in the four with a halogen), where RPBE erred by 5%.", "In a random 44 steps with a whole barrier, a harder search from another seed moved that by a mean 0.04 eV (3%), and lowered no highest saddle by over 0.05 eV, but in two it found only a barrier 0.3 or 0.5 eV (5 or 48%) higher. Of eight with a partial or stray path, it lowered one by 1.05 eV (75% of those barriers' mean). Of 11 with no barrier, it gave a saddle in one. ", "Energies are electronic ones, extrapolated to no smearing, with no zero-point, thermal or entropy terms and no spin–orbit coupling. They hold for this slab and coverage, and the slab's size wasn't varied for this case."], "doubts": ["Some of these results are doubtful; see the notes after them."], "reacting_bonds": {"mechanism_searched": "One Cl–F bond parts. The halves were drawn towards open atoms of the surface, but are free to end anywhere, or to part further.", "site_and_mechanism": "with F drawn to Ni and Cl to Ni", "bonds_to_break": ["F67–Cl65"], "pairs_that_the_search_drew_together": ["Ni49–F67", "Ni50–Cl65"]}, "outcome": "No barrier was found along this path. DFT followed it downhill to the reacted state. It starts 0.38 eV below the reactants apart, with the gas's nearest atom 3.2 Å from one of the surface's. A separate search gave no usable product with just one of the gas's bonds parted.", "values": [{"quantity": "barrier from the path's start to its end", "definition": "No saddle was found, in r²SCAN+rVV10. The other methods didn't test that.", "eV": {"r²SCAN+rVV10": 0.0}}, {"quantity": "reaction energy", "definition": "The energy of the path's end less that of the reactants apart. It's negative where the step releases energy. The product is the minimum in which this path ends, and may not be the lowest.", "eV": {"r²SCAN+rVV10": -10.41, "rev-vdW-DF2": -8.22, "RPBE": -7.05}, "zero_point_term_to_add_eV": {"r²SCAN+rVV10": 0.0}}], "notes": ["A separate search over sites and conformers found no product of this equation alone that lies more than 0.05 eV below this path's."], "states": {"about": "All of these are r²SCAN+rVV10's, unless a key names another method. An atom's number is its place in the cell, and a bonded neighbour is any atom within about 1.3 times the sum of the covalent radii, which at a saddle can be a mere contact. Energies count from the surface before the step, with any arriving gas far away. Atoms' moments are Hirshfeld's. Where a molecule has no bound empty level, its LUMO is a state of its box. A d band's centre is taken from 10 eV below the Fermi level to 5 eV above. The dipole is the whole cell's, and is positive where its positive end is on top.", "in_order": [{"state": "the surface before the step", "is": "a minimum", "bonded_neighbours_Å": {"Ni49": "9 Ni at 2.44 to 2.45", "Ni50": "9 Ni at 2.44 to 2.45"}, "bader_charges_e": {"Ni49": -0.03, "Ni50": -0.03}, "moments_muB": {"cell": 50.64, "Ni49": 0.81, "Ni50": 0.81}, "work_function_eV": 4.99, "d_band_centres_from_the_fermi_level_eV": {"Ni49": -1.93, "Ni50": -1.93}, "cell's_moment_by_method_muB": {"r²SCAN+rVV10": 50.6, "rev-vdW-DF2": 41.1, "RPBE": 41.9}, "dipole_e_Å": 0.0}, {"state": "the arriving gas", "is": "a molecule of ClF₃", "lengths_Å": {"F67–Cl65": 1.61}, "bonded_neighbours_Å": {"Cl65": "F67 1.61, F66 1.71, F68 1.71", "F67": "Cl65 1.61"}, "bader_charges_e": {"Cl65": 1.31, "F67": -0.37}, "homo_lumo_gap_eV": {"r²SCAN+rVV10": 3.45}}, {"state": "the path's start", "is": "no minimum, but the point from which DFT's free relaxation began, as the potential's search placed it", "energy_eV": -0.38, "lengths_Å": {"F67–Cl65": 1.9, "Ni49–F67": 3.17, "Ni50–Cl65": 3.83}}, {"state": "the path's end", "is": "a minimum", "energy_eV": -10.41, "lengths_Å": {"F67–Cl65": 3.81, "Ni49–F67": 2.01, "Ni50–Cl65": 2.27}, "bonded_neighbours_Å": {"Ni49": "F67 2.01, 9 Ni at 2.39 to 2.51", "Ni50": "Cl65 2.27, 9 Ni at 2.42 to 2.49", "Cl65": "Ni50 2.27, Ni51 2.28, Ni62 2.35", "F67": "Ni61 2.01, Ni49 2.01, Ni64 2.01"}, "bader_charges_e": {"Ni49": 0.22, "Ni50": 0.14, "Cl65": -0.48, "F67": -0.69, "sum over the atoms from the gas": -2.54}, "moments_muB": {"cell": 50.57, "Ni49": 0.86, "Ni50": 0.79, "Cl65": 0.09, "F67": 0.08}, "work_function_eV": 5.52, "dipole_e_Å": -0.26, "other_bonds_since_the_reactants": "Ni51–Cl65, Ni54–F68, Ni55–F68, Ni57–F66, Ni58–F66, Ni59–F68, Ni61–F67, Ni62–Cl65 and 2 more formed, and Cl65–F66 and Cl65–F68 parted"}]}, "structures": {"about": "Positions in Å of the reacting groups and the atoms that hold them, with the vacuum along +z. The minima and saddles are r²SCAN+rVV10's. The slab is periodic in its plane, so two bonded atoms may be printed a cell apart.", "the path's start": "Ni49 0.01 5.66 12.04; Ni50 -1.22 7.78 12.01; Ni51 -2.44 9.90 11.98; Ni54 1.24 7.78 11.99; Ni55 0.01 9.90 11.98; Ni57 -4.89 5.65 11.98; Ni58 -6.12 7.78 11.98; Ni59 2.46 9.90 11.98; Ni61 -2.44 5.65 12.00; Ni62 -3.67 7.78 12.00; Ni64 -1.22 3.53 11.99; Cl65 -1.06 7.79 15.83; F66 -2.67 7.19 15.39; F67 -0.32 6.18 15.14; F68 0.54 8.33 16.22", "the path's end": "Ni49 0.03 5.67 12.03; Ni50 -1.22 7.78 11.98; Ni51 -2.44 9.95 12.02; Ni54 1.23 7.75 12.02; Ni55 -0.01 9.95 11.99; Ni57 -4.92 5.60 12.01; Ni58 -6.14 7.78 12.00; Ni59 2.48 9.93 12.02; Ni61 -2.46 5.63 11.99; Ni62 -3.64 7.80 12.14; Ni64 -1.22 3.50 12.03; Cl65 -2.24 8.60 13.84; F66 -5.01 7.01 13.43; F67 -1.22 4.95 13.43; F68 1.22 9.20 13.41"}, "notes_on_the_results": {"doubts": ["By the path's end, Cl65–F66 and Cl65–F68 parted too. The search didn't ask for that, and the energies include it."]}, "run_times": ["search for the step's paths with the learned potential PET-MAD and D3(BJ) (68 atoms): 395 s on 16 vCPUs (Intel Xeon).", "starts for a second search with the learned potential PET-MAD and D3(BJ) (68 atoms): 320 s on 8 vCPUs (AMD EPYC).", "searches for saddles and their ends with a learned potential, and not DFT (68 atoms): 31 s on one shared H100.", "r²SCAN+rVV10 relaxation, with the learned potential PET-MAD choosing the steps, 4 runs (64 to 68 atoms): 999 to 4,046 s each on 16 vCPUs (AMD EPYC 9755, Intel Xeon, Intel Xeon 6975P-C).", "r²SCAN+rVV10 single point, with a search for lower electronic states, 6 runs (64 to 68 atoms): 447 to 1,332 s each on 16 vCPUs (AMD EPYC, AMD EPYC 9755, Intel Xeon, Intel Xeon 6975P-C).", "r²SCAN+rVV10 relaxation of a molecule in the DFT code, with the learned potential PET-MAD choosing the steps (4 atoms): 16 s on 8 vCPUs (AMD EPYC).", "r²SCAN+rVV10 single point of a molecule in the DFT code, with a search for lower electronic states (4 atoms): 16 s on 8 vCPUs (AMD EPYC).", "r²SCAN+rVV10 search for saddles and their ends in the DFT code, with the learned potential PET-MAD choosing the steps (68 atoms): 5,957 s on 16 vCPUs (Intel Xeon).", "rev-vdW-DF2 single point of a molecule in the DFT code, with a search for lower electronic states (4 atoms): 15 s on 8 vCPUs (AMD EPYC).", "RPBE single point of a molecule in the DFT code, with a search for lower electronic states (4 atoms): 6 s on 8 vCPUs (AMD EPYC).", "rev-vdW-DF2 single point, with a search for lower electronic states, 2 runs (64 to 68 atoms): 222 to 403 s each on 16 vCPUs (Intel Xeon).", "RPBE single point, with a search for lower electronic states, 2 runs (64 to 68 atoms): 218 to 256 s each on 16 vCPUs (Intel Xeon).", "r²SCAN+rVV10 force constants by finite differences in the DFT code, 2 runs (64 to 68 atoms): 612 to 3,637 s each on 16 vCPUs (AMD EPYC, Intel Xeon).", "r²SCAN+rVV10 force constants by finite differences in the DFT code (4 atoms): 137 s on 8 vCPUs (Intel Xeon)."]}